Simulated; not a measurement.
{"formula": "Tl3YBi2Se6", "space_group": "C2/m", "property": "relaxed structure and formation energy", "method": {"name": "r²SCAN+rVV10", "program": "dft"}, "notes": ["A learned potential took the relaxation's first steps, and DFT finished it. No distortion of lower symmetry was looked for, except any that an order of spins or orbitals brings, so the crystal may be unstable against one.", "The values with spin–orbit coupling rest on a further run, with no atom moved. All the others leave it out. In our tests on four compounds of Pb, formation energies lay 0.12 eV per atom below measured enthalpies on average without the coupling, and 0.03 below with it.", "The hull is built from a list of measured and predicted phases of these elements, in the same method. Most of those were relaxed by a learned potential and then loosely by DFT, which in a few left the potential's cell as it was.", "In our tests the cohesive energies of 22 transition metals missed by 0.4 eV per atom on average, and a compound carries its elements' errors in proportion.", "Without spin–orbit coupling, which lowers free atoms of Tl, Pb, Bi and Po, the cohesive energy is too high.", "A label such as Tl1 counts that element's sites, in the structure's order.", "Our list of phases has no other structure of this formula, so none was compared.", "Its two gaps alone don't show whether spin–orbit coupling has inverted the bands.", "Without spin–orbit coupling, the gap in r²SCAN+rVV10 of a compound of Pb, Bi or Po can be far wider than the real one, as it is in PbTe and Bi₂Te₃.", "With spin–orbit coupling a gap in r²SCAN+rVV10 is usually too narrow, unless the bands are inverted, so it needn't be nearer the real one than the gap without."], "structure": {"cell": {"a": 7.307, "b": 12.654, "c": 7.97, "beta": 107.79}, "sites": [["Tl", "2a", 0, 0, 0], ["Tl", "4g", 0, 0.3326, 0], ["Y", "2d", 0, 0.5, 0.5], ["Bi", "4h", 0, 0.1665, 0.5], ["Se", "4i", 0.2448, 0, 0.7134], ["Se", "8j", 0.2343, 0.3368, 0.7135]], "relaxed_in": "r²SCAN+rVV10", "before_relaxation": {"source": "a calculated one from the Alexandria database", "space_group": "C2/m", "cell": {"a": 7.407, "b": 12.831, "c": 8.069, "beta": 107.82}, "sites": [["Tl", "2a", 0, 0, 0], ["Tl", "4g", 0, 0.3327, 0], ["Y", "2d", 0, 0.5, 0.5], ["Bi", "4h", 0, 0.1664, 0.5], ["Se", "4i", 0.2442, 0, 0.7109], ["Se", "8j", 0.2335, 0.3369, 0.7112]]}}, "values": {"formation_energy_eV_per_atom": -0.87, "energy_above_hull_meV_per_atom": 2, "cohesive_energy_eV_per_atom": 3.6, "band_gap_eV": 0.98, "gap_is_direct": false, "least_direct_gap_eV": 1.38, "density_g_per_cm3": 7.54, "volume_Å3_per_atom": 29.23, "magnetic_order": "none", "formation_energy_with_spin_orbit_eV_per_atom": -0.787, "band_gap_with_spin_orbit_eV": 0.56, "least_direct_gap_with_spin_orbit_eV": 0.96, "dimensions_of_bonding": 3, "is_polar": false, "nearest_neighbours_Å": {"Y–Se": 2.88, "Bi–Se": 2.94, "Tl–Se": 3.25}, "neighbours": {"Tl1": "6 Se (4 at 3.25 and 2 at 3.30 Å) [TlSe₆ octahedron, angles 79 to 101°]", "Tl2": "6 Se (4 at 3.25 and 2 at 3.30 Å) [TlSe₆ octahedron, angles 79 to 100°]", "Y": "6 Se at 2.88 Å [YSe₆ octahedron]", "Bi": "6 Se (2 at 2.94 and 4 at 2.95 Å) [BiSe₆ octahedron, angles 86 to 93°]", "Se1": "1 Y at 2.88 Å, 2 Bi at 2.94 Å and 3 Tl (2 at 3.25 and 1 at 3.30 Å)", "Se2": "1 Y at 2.88 Å, 2 Bi at 2.95 Å and 3 Tl (2 at 3.25 and 1 at 3.30 Å)"}, "lowest_mixture_of_other_formulas": [{"formula": "TlBiSe2", "space_group": "R-3m", "share_of_atoms": 0.667, "formation_energy_eV_per_atom": -0.505, "structure_is_from": "the Materials Project"}, {"formula": "TlYSe2", "space_group": "R-3m", "share_of_atoms": 0.333, "formation_energy_eV_per_atom": -1.608, "structure_is_from": "the Materials Project"}], "energy_above_that_mixture_meV_per_atom": 2}, "notes_on_the_results": {"notes": ["Through its 6 Se, each Tl shares edges with 6 Tl, 2 Y and 4 Bi, and corners with 2 Y and 4 Bi. Through its 6 Se, Y shares edges with 6 Tl and 6 Bi, and corners with 6 Tl. Through its 6 Se, Bi shares edges with 6 Tl, 3 Y and 3 Bi, and corners with 6 Tl.", "The formation energy is relative to hcp Tl, hcp Y (ferromagnetic in r²SCAN+rVV10, unlike the real metal; the moments lower that metal by about 40 meV per Y atom), rhombohedral Bi and trigonal Se.", "No moments survive from a start with parallel spins.", "The band gap is indirect, from the zone-boundary point k = (0, 0, 0.5) to the zone-boundary point k = (0, 1, 0). The least direct gap lies at the zone-boundary point k = (0, 1, 0). Here k is in the reciprocal axes of the conventional cell."], "on_the_method": {"known_error": "On compounds with a large volume per atom in our tests, it missed measured formation enthalpies by 0.06 eV per atom and volumes by 1.7% on average. Its competing phases and elements may have used any of our builds. Put on one zero, their energies agreed within 0.13 meV per atom in nine of ten, but about one magnetic run in fifty ended in another state."}}, "run_times": {"relaxation_and_ground_state": ["The learned potential PET-MAD, first guess at the structure, which DFT may not use (12 atoms): 11 s on 4 vCPUs (AMD EPYC).", "r²SCAN+rVV10 single point, 2 runs (12 atoms, 3×3×3 k-mesh): 18 s and 20 s (spin-polarised) on 4 vCPUs (Intel Xeon).", "r²SCAN+rVV10 relaxation, 2 runs (12 atoms): 8 s (3×3×3 k-mesh, 6 steps) and 14 s (5×5×5 k-mesh, 2 steps) on 16 vCPUs (Intel Xeon).", "r²SCAN+rVV10 single point with band energies, 2 runs (12 atoms, 24 k-points): 9 s (bands at 43 k-points) and 14 s (bands at 70 k-points) on 16 vCPUs (Intel Xeon).", "r²SCAN+rVV10+SOC single point with band energies, 2 runs (12 atoms, 3×3×3 k-mesh): 14 s (bands at 9 k-points) and 17 s (with a search for the band edges over many further k-points) on 16 vCPUs (Intel Xeon).", "Together these used 24 vCPU-minutes."]}}